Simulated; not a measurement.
{"formula": "Sc4In5Al2", "space_group": "P2/m", "property": "electric field gradients and quadrupole couplings", "method": {"name": "r²SCAN", "program": "dft", "known_error": "In our tests on 74 crystals, none a known magnet or with a U, 83 quadrupole couplings lay typically 10% from the measured ones, but small ones can be far off, and in four salts with nearly degenerate d orbitals Fe's Mössbauer splittings were mostly 1.6 to 3 times too large."}, "notes": ["The gradients are for atoms at rest. Vzz is the tensor's principal value of largest size. A coupling is the size of eQVzz/h, for the isotope's tabulated quadrupole moment Q (Stone, IAEA, INDC(NDS)-0833, 2021). A site's number counts its element's sites in the structure's order.", "Spin–orbit coupling is left out, which can move the gradients at and beside In. In our tests it moved some heavy elements' by next to nothing, and Bi's in Bi₂Se₃ by over half.", "The gradients are those of the magnetic state, whose order, uneven filling of the orbitals or slight distortion can give a site a gradient or an asymmetry that the structure's symmetry forbids. Where it makes a site's atoms differ, the largest is given. An NQR line leaves out the hyperfine field of that order, which would split it."], "caution": "Some of these results are doubtful; see the notes after them.", "structure": {"cell": {"a": 7.572, "b": 3.233, "c": 9.711, "beta": 94.71}, "sites": [["Sc", "2m", 0.2373, 0, 0.5578], ["Sc", "2m", 0.3301, 0, 0.1205], ["In", "1b", 0, 0.5, 0], ["In", "2n", 0.0624, 0.5, 0.3095], ["In", "2n", 0.3208, 0.5, 0.8372], ["Al", "2n", 0.4372, 0.5, 0.3706]], "relaxed_in": "r²SCAN", "starting_structure": "a calculated one from the Alexandria database"}, "values": {"sites": {"Sc1": {"Vzz_1e21_V_per_m2": -2.39, "asymmetry": 0.54, "isotope": "45Sc", "quadrupole_coupling_size_MHz": 12.7, "highest_NQR_line_MHz": 2.65}, "Sc2": {"Vzz_1e21_V_per_m2": -1.57, "asymmetry": 0.68, "isotope": "45Sc", "quadrupole_coupling_size_MHz": 8.36, "highest_NQR_line_MHz": 1.7}, "In1": {"Vzz_1e21_V_per_m2": -13.5, "asymmetry": 0.44, "isotope": "115In", "quadrupole_coupling_size_MHz": 253, "highest_NQR_line_MHz": 41.5}, "In2": {"Vzz_1e21_V_per_m2": -5.34, "asymmetry": 0.3, "isotope": "115In", "quadrupole_coupling_size_MHz": 99.7, "highest_NQR_line_MHz": 16.5}, "In3": {"Vzz_1e21_V_per_m2": -7.12, "asymmetry": 0.26, "isotope": "115In", "quadrupole_coupling_size_MHz": 133, "highest_NQR_line_MHz": 22.0}, "Al": {"Vzz_1e21_V_per_m2": -0.98, "asymmetry": 0.87, "Vzz_axis": "along c", "isotope": "27Al", "quadrupole_coupling_size_MHz": 3.49, "highest_NQR_line_MHz": 0.943}}}, "ground_state": {"method": "r²SCAN", "program": "dft", "energy_above_hull_meV_per_atom": 21, "magnetic_order": "antiferromagnetic"}, "notes_on_the_results": {"notes": ["By Löwdin's projections, Al's p orbital along the axis of Vzz holds 0.83 electrons, and the two across it 0.80 each on average. These counts move charge from anions to cations, so they compare only between sites with like neighbours, and to about 0.03 electron. In our tests an imbalance of under 0.2 electron followed the gradient poorly.", "At Sc1, Sc2, In1, In2 and In3, a coarser mesh of k-points may change the gradient by up to a quarter, or by 0.04 × 10²¹ V/m² where it is small.", "Where the asymmetry is near 1, Vzz's sign and axis say little.", "The remaining notes are on the crystal's structure and ground state.", "DFT often gives a metal weak moments that the real one lacks, so this one's may not be real."]}, "run_times": {"this_property": ["r²SCAN single point with electric field gradients, 2 runs (22 atoms, spin-polarised): 78 s (180 k-points) and 2.5 min (420 k-points) on 16 vCPUs (AMD EPYC).", "r²SCAN single point (22 atoms, 180 k-points, spin-polarised): 92 s on 16 vCPUs (AMD EPYC).", "Together these used 85 vCPU-minutes."]}}